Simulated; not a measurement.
{"formula": "Cs2MnVS4", "space_group": "Fddd", "property": "barrier to an ion's migration", "of": {"ion": "Cs", "charge": 1, "mechanism": "vacancy", "path": "the easiest"}, "method": {"name": "r²SCAN+rVV10 in a supercell, on paths from nudged elastic bands in the learned potential PET-OMat", "program": "The DFT code, with UPET 0.3.1 and ASE 3.30 for the paths", "known_error": "For vacancies of singly charged cations in eleven crystals in our tests, plain r²SCAN missed measured barriers by 0.1 eV on average, and at worst by 0.3 eV; none of those tests was on a magnet."}, "notes": ["The barrier is the least energy, above the lowest form of one isolated vacancy, at which the hops that were found join into an endless path. The energy to make the vacancy, its binding to other defects, and zero-point motion are left out.", "The supercell has 64 atoms and repeats every 11.3 Å, with the crystal's lattice held. The vacancy is made by removing Cs⁺, against a uniform background charge, so no polaron goes with it.", "Each energy has its own size correction, for the strain between the defect and its periodic copies, which the potential finds in a cell of 320 atoms.", "The search follows a limited number of forms and hops, and can miss a lower path.", "Fixed settings of the search for hops, unless a run says otherwise: BFGS relaxes the defect's forms to 0.015 eV/Å or for 150 steps, whichever comes first. Each hop is first relaxed halfway along, in up to 5 of the roomiest ways past the atoms in between. Only hops that may bear on a barrier, and a few more, get a band, by one of those ways. Another way gets one only if its middle lies below that band's top, so a lower way can be missed. A band starts with 5 to 9 images between its ends, and has springs of 1 eV/Å² and the improved tangent. FIRE moves it to 0.3 eV/Å or for 25 steps, and then, with its top image climbing and looser limits for the others, to 0.04 eV/Å or for 80 steps. A band that passes a resting place is split there. A top image that hasn't settled is then moved on its own, by BFGS. A hop is given up if its ends relax to other places, if over 0.12 eV/Å is left on its top image, or if an atom jumps over 2.2 Å between images. In a larger cell BFGS relaxes each form and saddle to 0.01 eV/Å or for 110 steps, with a saddle kept from moving along its unstable mode, or along its band if none is found. It counts as lost there if its fastest atom's distance to one of its 4 nearest neighbours changes by over 0.3 Å. Any band still running 120 minutes into the search is stopped, and so is any relaxation at 180 minutes.", "Fixed settings of the denser bands in PET-OMat: up to 12 hops that still have no saddle, and may decide the easiest path or the barrier that was asked for, get such bands from two starts, and keep the lower. Those have 7 to 35 images between their ends, whatever number the run has set, and springs of 5 eV/Å². FIRE moves them whole for up to 250 steps, and only then do their top images climb, by BFGS. They are given up 220 minutes into the search, and in this potential the search's other two limits on time are 180 minutes longer than usual.", "Fixed settings of DFT's correction of a hop: it takes up to 10 quasi-Newton steps, which start from the potential's force constants and move no atom over 0.2 Å. They end once the next is predicted to change the energy by under 0.02 eV, or 0.06 after the last that is allowed, and that change is added. A saddle whose first forces reach 0.15 eV/Å (rms) is also tested by a step off it, if any step is left.", "The remaining notes are on the crystal's structure and ground state.", "Without a U, the gap in r²SCAN+rVV10 of a compound with moments on an open d shell can be several times too narrow.", "r²SCAN+rVV10 can choose the wrong magnetic order, or give one to a crystal that really has none."], "caution": "Some of these results are doubtful; see the notes after them.", "values": {"barrier_eV": 0.58, "path_crosses_the_crystal": "along [1 −1 0]", "hops_calculated_in_DFT": [{"between": "the plain vacancy and the plain vacancy", "length_Å": 4.54, "saddle_above_the_lowest_form_eV": 0.57}, {"between": "the plain vacancy and the plain vacancy", "length_Å": 4.54, "saddle_above_the_lowest_form_eV": 0.58}, {"between": "the plain vacancy and the plain vacancy", "length_Å": 4.54, "saddle_above_the_lowest_form_eV": 0.58}, {"between": "the plain vacancy and the plain vacancy", "length_Å": 4.54, "saddle_above_the_lowest_form_eV": 0.59}], "neighbours_of_the_moving_ion": {"at_the_limiting_saddle": "4 S at 3.18 to 3.56 Å and 2 V at 3.78 Å", "nearest_other_atom_there": "S at 3.87 Å", "nearest_S_there_had_they_not_moved": "2.71 to 3.57 Å", "nearest_S_when_it_is_on_its_lattice_site": "8 at 3.52 to 3.75 Å"}, "size_correction_in_the_barrier_eV": -0.01, "by_the_learned_potential_alone": {"barrier_eV": 0.46, "energies_along_the_limiting_hop_without_size_correction_eV": [0.0, 0.07, 0.22, 0.39, 0.46, 0.39, 0.22, 0.07, 0.0], "limiting_hop_bows_by_Å": 0.0}}, "structure": {"origin_choice": 2, "cell": {"a": 5.639, "b": 13.944, "c": 24.38}, "sites": [["Cs", "16g", -0.375, 0.125, 0.3022], ["Mn", "8a", 0.125, 0.125, 0.125], ["V", "8b", 0.125, 0.125, 0.625], ["S", "32h", 0.1026, 0.2829, 0.9265]], "relaxed_in": "r²SCAN+rVV10", "starting_structure": "a calculated one from the Alexandria database"}, "ground_state": {"method": "r²SCAN+rVV10", "program": "dft", "energy_above_hull_meV_per_atom": 16, "magnetic_order": "ferrimagnetic", "kind_of_order_is_decided_in_this_method": false}, "notes_on_the_results": {"notes": ["The potential's own figures, the neighbours at the saddle and the size corrections come from structures that the learned potential PET-OMat relaxed and DFT didn't. The potential was trained on PBE, and has no notion of charge.", "As the potential relaxes it, without DFT, the vacancy is lowest on a single site. It is as low on a single site. In r²SCAN+rVV10, with the potential's correction for the cell's size, the plain vacancy is the lowest, and the plain vacancy is as low.", "For the lowest vacancy, the limiting saddle, the other form and 1 of the other saddles, DFT's energy is that of a structure which the potential relaxed and DFT didn't, since DFT's forces on it were already small.", "The supercell's net moment is 32.0 μB with the vacancy at rest, and 32.0 at the saddle. Each was started from one pattern of spins, and other states of the spins or orbitals, which weren't searched, could shift the barrier.", "On the potential's vacancy and saddle, r²SCAN+rVV10 found forces of 0.06 eV/Å (rms), for which the change from relaxing, under 0.02 eV, was only estimated.", "Of 12 candidate hops, the potential has a finished band for 9. With no correction for the cell's size, it has the limiting hop's top at 0.46 eV. The lowest hops that this calculation left to the potential are one from the plain vacancy to the plain vacancy, of 4.53 Å in the ac plane, with its top at 0.75 eV; another from the plain vacancy to the plain vacancy, of 4.53 Å in the ac plane, at 0.75 eV; one from the plain vacancy to the plain vacancy, of 6.04 Å, at 1.11 eV. Those with no finished band include one from the plain vacancy to the plain vacancy, of 5.64 Å along a, whose roughly relaxed middle lies at 1.22 eV.", "Joining hops into one network in all three directions takes 0.74 eV, by a calculation that rests partly on structures which only the potential relaxed.", "To the potential this lattice is squeezed, with a mean pressure of 1.0 GPa, which can shift its own values. PET-OMat takes no spins as input, and learned mostly from parallel ones.", "In the supercell the potential has 0.45 eV for the saddle that limits its own easiest path, and on the same structures, with no atom moved, a second potential, MACE-MPA-0, has 0.37 eV.", "The remaining notes are on the crystal's structure and ground state.", "The crystal's relaxation moved far from the starting structure.", "The magnetic order is undecided, since the lowest states are too close to rank with confidence."]}, "run_times": {"this_property": ["The learned potential PET-OMat, relaxations and nudged elastic bands for a vacancy's hops, then single points of the smaller cell in MACE-MPA-0 (63 atoms, at least 9 paths, minima and saddles relaxed again with 319 atoms): 5.5 min on 16 vCPUs (AMD EPYC).", "The learned potential PET-OMat, finite-difference Hessian to precondition DFT's steps, 6 runs (63 atoms): 24 to 34 s each on 4 vCPUs, summing to 2.8 min.", "r²SCAN+rVV10 single point, 8 runs (63 atoms, 4 k-points, spin-polarised, charged cell): 21 to 72 s each on 16 vCPUs, summing to 7.0 min.", "Together these used 3.5 vCPU-hours."]}}